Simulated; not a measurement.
{"formula": "Cu2Al2SeS3", "space_group": "C2", "property": "point defect", "of": {"defect": "Se vacancy"}, "method": {"name": "r²SCAN supercell at one k-point, searched from several starting structures in PBEsol, corrected for its size, and set against HSE06's band edges", "program": "VASP 6.6.1, with our DFT code for the band edges and the permittivity, and pydefect 0.10.1 for the correction", "known_error": "Seven anion vacancies' levels were 0.6 eV from measured ones on average; formation energies were 0.5 eV off for Schottky and Frenkel pairs, nearly all in halides, and a like calculation of neutral oxygen vacancies was 0.8 eV off."}, "notes": ["Charges from +2 to −4 were calculated, in a supercell of 48 atoms whose images lie 10.0 Å apart. There, at one mean-value k-point, away from Γ, VASP relaxed 19 defect structures with PBEsol, and then, with r²SCAN, the best at each charge that the defect held. A relaxation stops, often at its first step in the second functional, once it is predicted to gain under 4 meV more in the first or 8 meV in the second, and that gain is counted. One that runs out of steps may have up to 50 meV left. The size correction (after Kumagai and Oba) uses a static permittivity of 8.1 to 8.4 by axis.", "The remaining notes are on the crystal's structure and ground state.", "r²SCAN puts Cu's and Ag's filled d levels too high, so such a compound's gap is typically 0.6 to 1.1 eV too narrow, and can close."], "caution": "Some of these results are doubtful; see the notes after them.", "structure": {"cell": {"a": 11.871, "b": 5.365, "c": 5.369, "beta": 116.57}, "sites": [["Cu", "4c", 0.1321, 0, 0.8676], ["Al", "4c", 0.1274, 0.5205, 0.3839], ["Se", "2a", 0, 0.2625, 0], ["S", "2b", 0, 0.7578, 0.5], ["S", "4c", 0.2501, 0.2652, 0.7413]], "relaxed_in": "r²SCAN", "starting_structure": "a calculated one from the Open Quantum Materials Database"}, "values": {"host_band_gap_eV": 2.85, "stable_charges": [2, 0, -1, -2], "transition_levels": [{"charges": "+2/0", "above_valence_band_eV": 0.7, "below_conduction_band_eV": 2.15}, {"charges": "0/-1", "above_valence_band_eV": 1.99, "below_conduction_band_eV": 0.86}, {"charges": "-1/-2", "above_valence_band_eV": 2.66, "below_conduction_band_eV": 0.19}], "formation_energy_with_fermi_level_at_valence_band_top_eV": {"+2": 1.07, "+1": 2.64, "0": 2.47, "-1": 4.46, "-2": 7.12, "-3": 10.84}, "formation_energy_with_fermi_level_in_mid_gap_eV": 2.47, "growth_for_these_energies": {"favours_the_defect": "most", "chemical_potentials_from_elements_at_0_K_eV": {"Se": -0.99}, "in_equilibrium_with": ["the phases into which the crystal would decompose, in its place", "elemental Cu", "solid CuAlS₂ from the Materials Project", "solid CuAl₅Se₈ (structure by analogy)"]}, "opposite_growth": {"chemical_potentials_from_elements_at_0_K_eV": {"Se": 0.0}, "in_equilibrium_with": ["the phases into which the crystal would decompose, in its place", "elemental Se"], "adds_to_formation_energy_eV": 0.99}, "unpaired_electrons": {"+2": 0, "0": 0, "-1": 1, "-2": 0}, "capture_of_a_carrier": {"charge_before": -1, "captures": "hole", "zero_phonon_line_eV": 1.99, "relaxation_energy_eV": 0.26, "mean_phonon_energy_meV": 31, "huang_rhys_factor": 8.2, "classical_barrier_to_nonradiative_capture_eV": 2.92, "emission_peak_if_radiative_eV": 1.73, "emission_width_at_300_K_eV": 0.29}}, "ground_state": {"method": "r²SCAN", "program": "our DFT code", "energy_above_hull_meV_per_atom": 5, "magnetic_order": "none"}, "notes_on_the_results": {"notes": ["Aligned by the mean electrostatic potential, HSE06's valence-band top lies 0.79 eV below r²SCAN's, and its conduction-band bottom 0.03 eV above r²SCAN's, whose gap is 2.03 eV with the supercell's settings. Unless it is said below, a deep level stays put while those edges move, so its depth changes by that edge's shift.", "The level (+2/0) takes more than one electron at once (negative U), and there the charge +1 lies 0.87 eV higher.", "At a charge of +2, one Al atom nearby moves 1.0 Å away from the site, and then has 3 S at 2.20 to 2.24 Å, while one other Al atom moves 1.0 Å away from the site. At a charge of 0, one Cu atom nearby moves 1.0 Å towards the site, and then has 1 Cu at 2.49 Å, 3 S at 2.50 to 2.72 Å and 2 Al at 2.80 to 2.82 Å, while one other Cu atom moves 1.0 Å towards the site. At a charge of −1, with one unpaired electron and 59% of the atoms' spin on two Cu and two Al, one Cu atom nearby moves 1.2 Å towards the site, and then has 1 Cu at 2.44 Å, 2 S at 2.50 to 2.68 Å and 2 Al at 2.52 to 2.82 Å, while one other Cu atom moves 1.2 Å towards the site. At a charge of −2, one Cu atom nearby moves 1.4 Å towards the site, and then has 2 Al at 2.34 to 2.78 Å, 1 Cu at 2.51 Å and 2 S at 2.64 to 2.74 Å, while one other Cu atom moves 1.1 Å towards the site.", "These energies put the crystal 5 meV per atom above its competing phases of other formulas, which is within the functional's error, so it is taken as level with them, which narrows the chemical potentials' range or fixes them.", "At a charge of −1 the defect can capture a hole from the valence-band top, which frees 1.99 eV. The atoms then move, by 3.7 amu^½ Å in mass-weighted distance, and give 0.26 eV to phonons, so the emission peaks at 1.73 eV. Of that relaxation, 0.07 eV is the correction for the cell's size, mostly for the ions' polarisation beyond it. The motion and its forces are only those within the cell. By the forces that set off that motion, the phonons' mean energy is 31 meV, and so the Huang–Rhys factor is 8.2. That makes the band 0.21 eV wide at half its height in the cold, and 0.29 eV at 300 K. The two states' parabolas cross 2.9 eV up, which is the classical barrier to capture without light. Any error in HSE06's gap passes into these energies. Stiff modes rule the phonons' mean energy, so the Huang–Rhys factor is a lower bound. In our tests in GaN, this method's emission peaks were 0.15 to 0.9 eV too low.", "That near the conduction-band bottom, and at so high a charge, (−1/−2) may not lie in the gap at all, given the error of the correction for the cell's size.", "With the Fermi level at the valence-band top, the formation energy is 15.06 eV at a charge of −4. By these runs that charge is never stable, and in a larger cell the defect may not keep it.", "The size correction reaches 2.6 eV, so the energy at a charge of −3 is less sure. The level (+2/0) lies inside r²SCAN's own valence band, and would leave the gap if it moved with that edge to HSE06's. Only the nearest neighbours are listed, so longer bonds may be left out. HSE06 often makes so wide a gap too narrow, by a few tenths of an eV or, in the widest, by over 2 eV, so levels may lie further from one edge or both than is given, and one just inside the true gap may be missed. The edges' error also passes into the formation energies of charged states, and of those with a shallow or localised carrier."]}, "run_times": {"this_property": ["Our DFT code, r²SCAN single point (8 atoms, 60 k-points): 7 s on 4 vCPUs (AMD EPYC).", "Our DFT code, HSE06 single point with band energies (8 atoms, 60 k-points, bands at 2 k-points): 55 s on 16 vCPUs (AMD EPYC).", "Our DFT code, r²SCAN single point with band energies (8 atoms, 128 k-points, bands at 4 k-points): 12 s on 4 vCPUs (AMD EPYC).", "Our DFT code, r²SCAN DFPT Γ-point phonons, permittivity and Born charges with their ground state (8 atoms, 96 k-points, further k-points of its own for the field's response): 36 s on 16 vCPUs (AMD EPYC).", "pydefect, finite-size charge corrections, 23 runs: 2 to 3 s each on 4 vCPUs, summing to 57 s.", "Its runs, timed or not, include those on the perfect crystal, and any on an element, but not those behind its hull of competing phases."]}}